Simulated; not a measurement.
{"formula": "CaAg2O4", "space_group": "I4_1/a", "property": "quasiparticle band gap", "method": {"name": "G₀W₀ from r²SCAN with the DFT code's correction for the incomplete basis, without phonons or spin–orbit coupling, but for the values that name the coupling", "program": "The DFT code, with the basis correction from", "known_error": "In our tests on 29 compounds of Ag, G₀W₀ from r²SCAN with the basis correction and the self-energy's diagonal alone missed 16 measured band gaps by 0.2 eV on average (by 7% in the median) and by 0.4 at worst, and was too wide in 4 and too narrow in 12. It lay from 0.27 eV below to 0.70 eV above the 13 measured optical gaps, which excitons can lower, and differed from them by 9% in the median. Spin–orbit coupling was included in those tests."}, "notes": ["For the gap with spin–orbit coupling, each band edge is moved as the coupling moves it in r²SCAN.", "Excitons absorb light below this gap: by some tens of meV in a covalent semiconductor, by up to several tenths of an eV in an oxide, and by 1 to 4 eV where molecular ions or separate groups, such as NO₂⁻ or VO₄³⁻, hold them.", "Coordinates of k are in the reciprocal axes of the conventional cell."], "caution": "The crystal's structure or ground state is in some doubt; see the notes after the results.", "values": {"band_gap_eV": 2.23, "gap_type": "indirect", "valence_top_at": "zone-boundary point k = (0.5, 0, 0.5)", "conduction_bottom_at": "Γ", "least_direct_gap_eV": 2.34, "least_direct_gap_at": "Γ", "numerical_error_eV": 0.25, "quasiparticle_weight_at_valence_top": 0.68, "quasiparticle_weight_at_conduction_bottom": 0.72, "gap_between_the_same_states_in_r²SCAN_eV": 1.33, "gap_between_the_same_states_with_bare_exchange_eV": 9.7, "band_gap_with_spin_orbit_eV": 2.23, "least_direct_gap_with_spin_orbit_eV": 2.3}, "structure": {"origin_choice": 2, "cell": {"a": 5.939, "c": 10.056}, "sites": [["Ag", "8c", 0, 0, 0], ["Ca", "4b", 0, 0.25, 0.625], ["O", "16f", 0.1488, 0.0456, 0.8233]], "relaxed_in": "r²SCAN", "starting_structure": "a calculated one from the Materials Project"}, "ground_state": {"method": "r²SCAN", "program": "dft", "energy_above_hull_meV_per_atom": 0, "band_gap_eV": 1.33, "magnetic_order": "none"}, "notes_on_the_results": {"notes": ["On 64 k-points, with the screening and the empty bands cut off at 100 eV, G₀W₀'s gap is an unconverged 2.23 eV between the final edge states. Extrapolating the mesh, from 32 and 64 points, changes that by +0.01 eV. The DFT code's own correction for the incomplete basis, taken from two further runs on that finer mesh, one without it and one with it and with the program's own choice of bands and screening cutoff, changes it by −0.01 eV. The numerical error is about ±0.25 eV, mostly from the basis. The basis's share of that error isn't measured for this crystal, but is taken as 40% of the correction, and at least 0.25 eV.", "The compact d levels of Ag converge very slowly with the basis in GW, so where they form a band edge, the gap rests on the DFT code's correction for that basis, and may be off by a few tenths of an eV.", "Spin–orbit coupling changes r²SCAN's gap by under 0.02 eV.", "As is usual, this G₀W₀ takes only the self-energy's diagonal, and linearises the quasiparticle equation. The weights Z are from the runs without the basis correction.", "The DFT code gives the quasiparticle levels and their correction for the basis, and our own scripts extrapolate them in k-points and interpolate them onto a denser mesh of k-points.", "The remaining notes are on the crystal's structure and ground state.", "Learned potentials relaxed some other structures of this formula and put them higher, and DFT didn't calculate them, so one may still be lower."]}, "run_times": {"this_property": ["G₀W₀@r²SCAN quasiparticle energies with their ground state (14 atoms, 32 k-points, 475 bands, 100 eV screening cutoff): 23 s on 4 vCPUs (AMD EPYC).", "G₀W₀@r²SCAN quasiparticle energies with their ground state (14 atoms, 4×4×4 k-mesh, 475 bands, 100 eV screening cutoff): 19 s on 16 vCPUs (AMD EPYC).", "r²SCAN single point with band energies (14 atoms, 4×4×4 k-mesh, bands at 11 k-points): 10 s on 4 vCPUs (Intel Xeon Platinum 8488C).", "G₀W₀@r²SCAN quasiparticle energies without the basis correction, with their ground state (14 atoms, 4×4×4 k-mesh, 475 bands, 100 eV screening cutoff): 4.6 min on 4 vCPUs (Intel Xeon).", "G₀W₀@r²SCAN quasiparticle energies with the basis correction, with their ground state (14 atoms, 4×4×4 k-mesh, 327 bands, 100 eV screening cutoff): 4.6 min on 4 vCPUs (Intel Xeon).", "r²SCAN+SOC single point with band energies (14 atoms, 4×4×4 k-mesh, with a search for the band edges over many further k-points): 9 s on 16 vCPUs (AMD EPYC).", "Together these used 46 vCPU-minutes."]}}